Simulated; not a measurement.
{"formula": "CsAgUTe3", "space_group": "Cmcm", "property": "a calculation that gave no result", "of": {"calculation": "the electrons' response", "settings": {"functional": "hse06"}}, "method": {"name": "the electrons' response in HSE06, for the crystal as relaxed in r²SCAN+rVV10", "program": "dft"}, "notes": ["The remaining notes are on the crystal's structure and ground state.", "A partly filled 5f shell has several states in r²SCAN, and a calculation can end in one that is up to 0.1 eV per atom above the lowest, with another gap and another ranking of the magnetic orders.", "The ground state's moments on uranium are the spins alone, without the orbital moments that spin–orbit coupling brings. The real moments on uranium, and their order, may be quite different, or they may vanish.", "With moments on an open 5f shell, the gap in r²SCAN+rVV10 was typically one to two thirds of HSE06's in our tests, both without spin–orbit coupling, which may narrow them.", "With spin–orbit coupling a gap in r²SCAN+rVV10 is usually too narrow, so it needn't be nearer the real one than the gap without.", "r²SCAN+rVV10 can choose the wrong magnetic order, or give one to a crystal that really has none."], "caution": "The crystal's structure or ground state is in some doubt; see the notes after the results.", "structure": {"cell": {"a": 4.455, "b": 16.588, "c": 11.584}, "sites": [["Cs", "4c", 0, 0.2522, 0.25], ["Ag", "4c", 0, 0.5405, 0.25], ["U", "4a", 0, 0, 0], ["Te", "4c", 0, 0.938, 0.25], ["Te", "8f", 0, 0.3738, 0.5452]], "relaxed_in": "r²SCAN+rVV10", "starting_structure": "a calculated one from the Open Quantum Materials Database"}, "ground_state": {"method": "r²SCAN+rVV10", "program": "dft", "energy_above_hull_meV_per_atom": 0, "magnetic_order": "antiferromagnetic"}, "notes_on_the_results": {"notes": ["It was stopped before it finished.", "The remaining notes are on the crystal's structure and ground state.", "The ground state's band edges weren't searched for again with spin–orbit coupling, so its gap with that may be too wide."]}, "run_times": {"this_calculation": ["HSE06 single point, with its SCF unconverged (24 atoms, 12 k-points, spin-polarised): 4.7 min on 16 vCPUs (AMD EPYC).", "HSE06 single point, unfinished (24 atoms, 12 k-points, spin-polarised): 5.0 h on 16 vCPUs (AMD EPYC).", "Together these used 81 vCPU-hours."]}}